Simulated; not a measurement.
{"formula": "K2Na2Eu4Nb2O13", "space_group": "C2/c", "property": "band gap", "method": {"name": "HSE06, without phonons or spin–orbit coupling", "program": "dft", "known_error": "We have no test on trivalent europium, whose empty 4f level may set the gap, and in our tests on three chalcogenides of divalent europium, whose gaps start from 4f levels, HSE06 was 1 to 1.5 eV narrower than the measured gap."}, "notes": ["HSE06 with spin–orbit coupling isn't set up here for magnets.", "Spin–orbit coupling, which is left out, splits a partly filled f shell, and may change this gap markedly.", "Coordinates of k are in the reciprocal axes of the conventional cell.", "The remaining notes are on the crystal's structure and ground state.", "r²SCAN puts Eu's filled 4f levels too high, which narrows the gap of a compound of divalent Eu or closes it, and its volume can be 5% too small. It also binds trivalent Eu too weakly, by about 0.6 eV for each Eu atom beyond its usual error, in our test against measurement.", "r²SCAN can choose the wrong magnetic order, or give one to a crystal that really has none."], "caution": "The crystal's structure or ground state is in some doubt; see the notes after the results.", "structure": {"cell": {"a": 24.123, "b": 5.656, "c": 11.198, "beta": 116.62}, "sites": [["K", "8f", 0.2495, 0.0493, 0.1334], ["Na", "8f", 0.1584, 0.4648, 0.5234], ["Eu", "8f", 0.0627, 0.0414, 0.9486], ["Eu", "8f", 0.0627, 0.4663, 0.6744], ["Nb", "8f", 0.1513, 0.0318, 0.2824], ["O", "4e", 0, 0.7418, 0.25], ["O", "8f", 0.001, 0.2509, 0.4786], ["O", "8f", 0.1021, 0.23, 0.342], ["O", "8f", 0.1308, 0.1915, 0.6377], ["O", "8f", 0.1319, 0.2737, 0.1415], ["O", "8f", 0.1339, 0.2276, 0.8756], ["O", "8f", 0.2358, 0.0593, 0.3765]], "relaxed_in": "r²SCAN", "starting_structure": "a measured one from the Crystallography Open Database"}, "values": {"band_gap_eV": 3.25, "gap_type": "direct", "valence_top_at": "zone-boundary point k = (1, 0, 0)", "conduction_bottom_at": "zone-boundary point k = (1, 0, 0)", "least_direct_gap_eV": 3.25, "band_gap_with_spin_orbit_eV": null}, "ground_state": {"method": "r²SCAN", "program": "dft", "energy_above_hull_meV_per_atom": 0, "band_gap_eV": 0.42, "magnetic_order": "ferromagnetic", "kind_of_order_is_decided_in_this_method": false}, "notes_on_the_results": {"notes": ["Both edges belong to the majority spin.", "The conduction bands are as low at a point near k = (1, 0.2, 0), to within 0.01 eV.", "The remaining notes are on the crystal's structure and ground state.", "Its Eu has a moment of about 6 μB, which marks it as trivalent, or nearly so. The real trivalent ion has no moment in its ground state, since its orbital moment, which is left out here, cancels its spin. r²SCAN also puts its one empty majority-spin 4f level at or just above the Fermi level, which closes any real gap or makes it far too narrow.", "The magnetic order is undecided, since the lowest states are too close to rank with confidence."]}, "run_times": {"this_property": ["HSE06 single point with band energies (46 atoms, 15 k-points, bands at 8 k-points, spin-polarised): 2.0 min on 32 vCPUs (AMD EPYC)."]}}